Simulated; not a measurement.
{"formula": "Y6Zn5Sn", "space_group": "Immm", "property": "electric field gradients and quadrupole couplings", "method": {"name": "r²SCAN", "program": "dft", "known_error": "In our tests on 74 crystals, 83 quadrupole couplings of various elements lay typically 10% from the measured ones, and within 25% four times in five, though small ones can be far off."}, "notes": ["The gradients are for atoms at rest. Vzz is the tensor's principal value of largest size. A coupling is the size of eQVzz/h, for the isotope's tabulated quadrupole moment Q (Stone, IAEA, INDC(NDS)-0833, 2021). A site's number counts its element's sites in the structure's order.", "Spin–orbit coupling is left out, which can move the gradients at and beside Sn. In our tests it moved some heavy elements' by next to nothing, and Bi's in Bi₂Se₃ by over half."], "caution": "Some of these results are doubtful; see the notes after them.", "values": {"sites": {"Y1": {"Vzz_1e21_V_per_m2": 0.24, "asymmetry": 0.31}, "Y2": {"Vzz_1e21_V_per_m2": -0.45, "asymmetry": 0.22}, "Zn1": {"Vzz_1e21_V_per_m2": 3.77, "asymmetry": 0.29, "Vzz_axis": "along b", "isotope": "67Zn", "quadrupole_coupling_size_MHz": 11.1, "highest_NQR_line_MHz": 3.28}, "Zn2": {"Vzz_1e21_V_per_m2": 0.5, "asymmetry": 0.22, "Vzz_axis": "along b", "isotope": "67Zn", "quadrupole_coupling_size_MHz": 1.49, "highest_NQR_line_MHz": 0.442}, "Zn3": {"Vzz_1e21_V_per_m2": -1.7, "asymmetry": 0.48, "Vzz_axis": "along b", "isotope": "67Zn", "quadrupole_coupling_size_MHz": 5.02, "highest_NQR_line_MHz": 1.45}, "Sn": {"Vzz_1e21_V_per_m2": 0.85, "asymmetry": 0.49}}}, "structure": {"cell": {"a": 5.09, "b": 7.192, "c": 15.3}, "sites": [["Y", "4g", 0, 0.24, 0], ["Y", "8l", 0, 0.2548, 0.3297], ["Zn", "2b", 0, 0.5, 0.5], ["Zn", "4i", 0, 0, 0.1679], ["Zn", "4j", 0.5, 0, 0.3291], ["Sn", "2c", 0.5, 0.5, 0]], "relaxed_in": "r²SCAN", "starting_structure": "a calculated one from the Alexandria database"}, "ground_state": {"method": "r²SCAN", "program": "dft", "energy_above_hull_meV_per_atom": 45, "magnetic_order": "none"}, "notes_on_the_results": {"notes": ["At Zn2, a coarser mesh of k-points changes the gradient by 11%.", "At Y1, Y2 and Sn, a coarser mesh of k-points may change the gradient by up to a quarter, or by 0.04 × 10²¹ V/m² where it is small."]}, "run_times": {"this_property": ["r²SCAN single point with electric field gradients, 2 runs (12 atoms): 11 s (320 k-points) and 16 s (648 k-points) on 16 vCPUs (AMD EPYC)."]}}